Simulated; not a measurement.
{"material": "amorphous Zr₂Al₂O₇", "defect": "interstitial Li", "method": "These results are calculated by density functional theory, in the hybrid HSE06 unless a key names another functional. The film is modelled by 6 periodic cells, with no surface, which were chosen from 8 for a low energy and a wide gap. First the learned potential PET-MAD-S 1.6 quenched them from the melt at about 60 K/ps, with springs to keep hot anions from pairing. r²SCAN then aged each by keeping whichever of over 100 local disturbances lowered it, and r²SCAN+rVV10 relaxed it to zero stress. Plain r²SCAN then relaxed its atoms once more. Each site is a random hollow of a cell. The film only relaxes about the defect, and isn't melted or annealed with it, so an impurity that was there during growth may be bonded otherwise. The search can move the defect by a bond or more, and to another place at each charge. Our plane-wave PAW DFT code relaxed each charge at fixed volume and spin, first in r²SCAN (500 eV) from distorted starts and from the neighbouring charges' structures, and then in HSE06 (450 eV) from the best of those, at Γ. Spin–orbit coupling and zero-point motion are left out. Charged cells have Kumagai and Oba's correction, and vertical levels that of Gake et al., both in our own code, with the film's dielectric constants from perturbation theory in r²SCAN, at Γ in one to three of its cells.", "known_error": "In our tests, mostly on vacancies, H and main-group guests in oxides and nitrides, a site's thermodynamic level in HSE06 moved by 0.05 eV in VASP at the same structures (root mean square), by 0.2 in a cell four times as large, and by 0.2 with 60% more starts, which moved a mean of six sites by 0.1. Most hardly moved, and a few by 1 eV or more. Those starts moved HSE06's vertical levels by 0.4 eV, and formation energies in both HSE06 and r²SCAN by 0.2, apart from two sites in Si₃N₄. Where we compared them, HSE06's gaps of such cells lay from about 1.5 eV under measured ones (SiO₂ and AlN) to about 1 over (Nb₂O₅), so whether a level near an edge is in a real film's gap isn't settled.", "check_against_measurements": "In HSE06, eleven vertical levels in amorphous oxides were 0.9 eV from measured absorption, photoemission and detrapping energies (root mean square), which misses our bar of 0.6, though an absorption also has the attraction that these leave out. The error in a change was 1.2 eV, against 2.1 for predicting none. HSE06's thermodynamic levels in two silicate glasses failed against redox potentials in melts: under 80% of pairs were in order, and changes were worse than predicting none. A melt compensates each charge and these cells don't, and the errors follow the defect's charge, by about 1 eV for each unit.", "definitions": "A level is the Fermi level at which two relaxed charges are equal in energy, whatever barrier lies between them. A vertical level keeps the atoms of its first charge, and has no attraction between electron and hole. Each method's edges are its own highest filled and lowest empty levels of the same cell with nothing added. They can be tail states, and they and the film's own traps can lie on the miscoordinated atoms that a fast quench leaves. U is the level at which a charge gains an electron less that at which it loses one. It is given only at sites where every carrier is on or beside the defect, and the spin on the Li changes in both steps with no bond between anions made or broken, so its mean needn't be the difference of the mean levels. A carrier counts as spread if under about half of it lies in a sphere of 15 atoms' volume. So small a cell can't hold a shallow, hydrogen-like state. A state with no unpaired electron is spin-restricted. Each method has its own state of each charge, which is the lowest that it found, except that one with a spread carrier has to be 0.7 eV lower to count, and one with a carrier trapped elsewhere 0.5 eV. Charges that weren't tried can be lower, as the film itself can trap further carriers. A bond is any contact within 0.45 Å of the covalent radii's sum that no third atom bridges at over 80°. Formation energies have the Fermi level at the method's own valence edge, and exchange atoms with bcc Li. They leave out what the glass itself gained, where undoing the defect shows a gain. If the Li held all the change, its formal valence would be the charge. An atom's spin or share is that in its Voronoi cell.", "charges_tried": ["+1", "0"], "site": "6 of 6", "place_angstrom": [10.74, 3.22, 1.4], "the_host_cells_atoms_by_number_of_bonds_in_r2scan": {"Al": {"4": 12, "5": 7, "6": 1}, "O": {"2": 2, "3": 62, "4": 5, "5": 1}, "Zr": {"5": 2, "6": 11, "7": 6, "8": 1}}, "structure_before_relaxing_made_from_the_r2scan_host": {"lattice_angstrom": [[11.048, -0.117, -0.36], [-0.117, 11.041, 0.111], [-0.36, 0.111, 11.042]], "positions_angstrom": {"Al1": [9.02, 8.22, 4.74], "Al2": [2.65, 10.62, 2.35], "Al3": [5.67, 11.03, 6.75], "Al4": [3.94, 6.44, 6.28], "Al5": [9.62, 8.71, 8.34], "Al6": [8.91, 4.61, 0.63], "Al7": [7.13, 10.67, 3.68], "Al8": [0.46, 10.47, 6.82], "Al9": [2.37, 8.99, 0.42], "Al10": [9.7, 0.18, 9.19], "Al11": [9.42, 9.19, 0.56], "Al12": [5.94, 4.72, 7.82], "Al13": [8.61, 5.56, 3.72], "Al14": [2.95, 0.6, 6.79], "Al15": [5.96, 3.73, -0.02], "Al16": [3.17, 3.67, 6.39], "Al17": [4.29, 1.49, 4.34], "Al18": [1.43, 1.29, 10.84], "Al19": [8.94, 4.15, 6.28], "Al20": [6.25, 3.6, 3.49], "O21": [9.26, 1.82, 7.86], "O22": [4.35, 4.64, -0.03], "O23": [7.74, 8.59, 0.64], "O24": [0.22, 1.42, 3.34], "O25": [2.82, 5.28, 5.41], "O26": [0.23, 1.05, 9.61], "O27": [1.49, 5.88, 9.6], "O28": [1.78, 10.68, 0.77], "O29": [10.72, 8.59, 4.51], "O30": [8.55, 9.6, 3.78], "O31": [1.68, 7.55, 1.0], "O32": [3.62, 2.22, 7.44], "O33": [5.72, 3.59, 1.79], "O34": [7.41, 3.96, 7.15], "O35": [0.45, 3.9, 3.93], "O36": [10.13, 4.37, 7.55], "O37": [9.65, 5.37, 5.15], "O38": [1.59, 2.4, 1.07], "O39": [5.91, 9.32, 3.54], "O40": [2.02, 10.0, 6.14], "O41": [4.87, 10.57, 10.47], "O42": [3.09, 2.7, 4.82], "O43": [5.23, 8.0, 10.44], "O44": [5.68, 3.58, 9.15], "O45": [5.26, 7.21, 1.98], "O46": [4.41, 4.82, 7.06], "O47": [6.75, -0.06, 1.81], "O48": [1.39, 3.78, 6.79], "O49": [5.86, 2.08, 4.12], "O50": [8.96, 2.95, 1.48], "O51": [6.36, 1.15, 7.88], "O52": [6.65, 2.02, -0.24], "O53": [7.15, 5.06, 0.29], "O54": [8.7, 8.13, 6.46], "O55": [7.9, 3.97, 3.88], "O56": [1.0, 6.65, 3.8], "O57": [8.74, 3.92, 9.99], "O58": [5.43, 5.19, 3.74], "O59": [5.74, 6.82, 6.0], "O60": [4.36, 0.34, 5.65], "O61": [9.51, 10.76, 1.37], "O62": [3.49, 7.51, 7.73], "O63": [1.48, 9.86, 3.4], "O64": [1.16, 7.09, 6.46], "O65": [2.97, 2.02, 10.27], "O66": [9.52, 2.61, 5.52], "O67": [2.39, 8.85, 9.79], "O68": [6.97, 10.97, 5.52], "O69": [7.81, 7.06, 4.05], "O70": [10.34, 8.38, 1.8], "O71": [2.74, 4.47, 2.14], "O72": [0.64, 3.54, 9.71], "O73": [1.23, 1.02, 7.15], "O74": [7.97, 8.18, 8.98], "O75": [3.69, 7.66, 4.8], "O76": [0.21, 9.27, 8.04], "O77": [6.46, 6.23, 8.55], "O78": [0.48, 5.0, 0.7], "O79": [8.52, 1.05, 3.35], "O80": [5.72, 9.39, 7.47], "O81": [10.39, -0.08, 5.23], "O82": [10.4, 7.07, 8.55], "O83": [3.71, 9.41, 1.6], "O84": [3.69, 10.89, 8.27], "O85": [8.41, 0.96, 10.11], "O86": [9.07, 6.34, 10.84], "O87": [3.33, 1.05, 2.92], "O88": [9.8, 9.58, 10.03], "O89": [9.45, 5.4, 2.22], "O90": [9.04, 10.43, 7.76], "Zr91": [1.86, 2.72, 3.06], "Zr92": [5.63, 7.43, 3.99], "Zr93": [5.73, 9.27, 1.1], "Zr94": [1.75, 8.39, 4.85], "Zr95": [8.14, 1.14, 1.0], "Zr96": [4.26, 9.05, 9.01], "Zr97": [6.95, 7.81, 7.28], "Zr98": [9.71, 2.69, 3.41], "Zr99": [2.29, 4.18, 0.01], "Zr100": [0.23, 2.64, 8.04], "Zr101": [0.19, 6.7, 1.95], "Zr102": [4.57, 1.44, 9.24], "Zr103": [10.38, 5.26, 9.42], "Zr104": [4.54, 5.3, 1.92], "Zr105": [7.62, 2.53, 8.98], "Zr106": [0.82, 5.32, 5.46], "Zr107": [10.43, 10.3, 3.2], "Zr108": [8.82, 0.69, 6.12], "Zr109": [1.4, 7.54, 8.45], "Zr110": [7.1, 7.05, 10.41], "Li111": [10.74, 3.22, 1.4]}}, "gap_in_hse06_ev": 5.43, "gap_in_r2scan_ev": 4.22, "levels": [{"charges": "+1/0", "above_valence_edge_in_hse06_ev": 4.66, "below_conduction_edge_in_hse06_ev": 0.78, "above_valence_edge_in_r2scan_ev": 3.82, "notes_on_hse06": ["Here a carrier lies mainly on the film's atoms beyond the defect's first neighbours at charge 0, in a trap that the film has anyway or that the defect made."]}], "states_in_hse06": [{"charge": "+1", "unpaired_electrons": 0, "lowest_of_the_charges_tried_at_fermi_levels": "below 4.66 eV", "formation_energy_in_r2scan_ev": -4.39, "correction_included_in_hse06_ev": 0.17, "bonds_of_the_added_Li": "O at 1.97, O at 2.10, O at 2.13, O at 2.14, O at 2.21 Å", "unpaired_electrons_tried_in_either_method": [0], "starts": {"HSE06": 1, "r²SCAN": 7}, "largest_force_ev_per_angstrom": 0.02, "relaxed_positions_of_atoms_that_moved_over_0.15_angstrom": {"O50": [9.15, 2.93, 1.41], "Li111": [10.75, 2.77, -0.01]}}, {"charge": "0", "unpaired_electrons": 1, "carriers": "some trapped elsewhere in the film", "lowest_of_the_charges_tried_at_fermi_levels": "above 4.66 eV", "formation_energy_in_r2scan_ev": -0.58, "bonds_of_the_added_Li": "O at 1.96, O at 2.08, O at 2.14, O at 2.17, O at 2.21 Å", "atoms_with_most_spin": [{"atom": "Zr99", "spin": 0.38, "from_the_added_atom_angstrom": 3.0, "bonds": "O at 2.07, O at 2.07, O at 2.17, O at 2.19, O at 2.28, O at 2.28, O at 2.71 Å"}, {"atom": "Zr104", "spin": 0.32, "from_the_added_atom_angstrom": 5.6, "bonds": "O at 2.04, O at 2.05, O at 2.08, O at 2.10, O at 2.10 Å"}], "unpaired_electrons_tried_in_either_method": [1], "starts": {"HSE06": 2, "r²SCAN": 14}, "largest_force_ev_per_angstrom": 0.022, "relaxed_positions_of_atoms_that_moved_over_0.15_angstrom": {"O50": [9.13, 2.94, 1.41], "O71": [2.83, 4.26, 2.19], "Li111": [10.77, 2.79, -0.02]}}]}